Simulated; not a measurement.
{"formula": "Sm2Fe12P7", "space_group": "P-6", "property": "altermagnetism and spin splitting", "method": {"name": "r²SCAN", "program": "our DFT code", "known_error": "Its classing of a given order agreed with a second analysis for all 137 antiferromagnets in our tests, so it is as sure as the calculated order and structure."}, "notes": ["The class leaves out the moments of the 4f electrons that are held in the core, and so holds only while those have no order of their own.", "The remaining notes are on the crystal's structure and ground state.", "Sm is calculated as trivalent, with its 4f electrons held in the core, so their moment and levels are left out. Its PAW file is pslibrary's, regenerated with an added f projector that was set by agreement with VASP.", "r²SCAN puts the magnetic metals Cr, Fe and Co too low in energy beside many of their compounds, so one that has been made can seem unstable, most of all where that element is among its competing phases.", "r²SCAN can give a metal moments that are too large, or that the real one lacks, and can choose the wrong order."], "caution": "The crystal's structure or ground state is in some doubt; see the notes after the results.", "structure": {"cell": {"a": 9.334, "c": 3.6}, "sites": [["Sm", "1a", 0, 0, 0], ["Sm", "1d", "1/3", "2/3", 0.5], ["Fe", "3j", 0.0945, 0.3789, 0], ["Fe", "3j", 0.3967, 0.2211, 0], ["Fe", "3k", 0.0618, 0.7704, 0.5], ["Fe", "3k", 0.5439, 0.1147, 0.5], ["P", "1e", "2/3", "1/3", 0], ["P", "3j", 0.0712, 0.6183, 0], ["P", "3k", 0.2671, 0.0597, 0.5]], "relaxed_in": "r²SCAN", "starting_structure": "a calculated one from the Materials Project"}, "values": {"is_altermagnet_without_4f_moments": false, "largest_spin_moment_within_a_sphere_without_4f_moments_μB": 2.86}, "ground_state": {"method": "r²SCAN", "program": "our DFT code", "energy_above_hull_meV_per_atom": 51, "magnetic_order_without_4f_moments": "antiferromagnetic", "kind_of_order_is_decided_in_this_method": false}, "notes_on_the_results": {"notes": ["In the calculated order, spins are parallel out to 2.55 Å, and opposed in 1/3 of the Fe1–Fe2 pairs at 2.59 Å and in 1/3 of the Fe2–Fe3 pairs at 2.67 Å. An element's sites are numbered as they come in the structure. The real crystal's pattern can be another.", "It isn't an altermagnet, since a translation takes one spin's atoms to the other's, which makes the two spins' bands the same at every k-point. None of the orders that were searched is one.", "The remaining notes are on the crystal's structure and ground state.", "The magnetic order is undecided, since the lowest states are too close to rank with confidence.", "A non-collinear magnetic order, of which none was calculated, is likely to be lower.", "In its magnetic order, a distortion strains the crystal by up to 0.3% and shifts atoms by up to 0.07 Å, which is averaged out in the structure that is given."]}}